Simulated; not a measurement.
{"formula": "ZnSeO3", "space_group": "P2_1/c", "property": "band gap", "method": {"name": "HSE06, without phonons or spin–orbit coupling, but for the values that name the coupling", "program": "dft", "known_error": "In our tests on crystals other than halides to which it gave 4 to 6 eV, HSE06 missed 14 measured band gaps by 0.4 eV on average, nearly always too narrow, and 28 edges of absorption by as much, either way."}, "notes": ["HSE06's band edges were sought on its k-mesh, at points where the ground state's bands lie at or near their edges, and where its own levels pointed to a narrower gap. So a place that symmetry doesn't fix is usually taken from those bands, and is only rough.", "Coordinates of k are in the reciprocal axes of the conventional cell."], "caution": "The crystal's structure or ground state is in some doubt; see the notes after the results.", "structure": {"cell": {"a": 5.157, "b": 9.843, "c": 5.875, "beta": 107.19}, "sites": [["Zn", "4e", 0.2222, 0.1845, 0.3388], ["Se", "4e", 0.2943, 0.604, 0.6379], ["O", "4e", 0.0128, 0.7031, 0.5219], ["O", "4e", 0.2048, 0.5139, 0.8459], ["O", "4e", 0.4809, 0.2195, 0.6885]], "relaxed_in": "r²SCAN", "starting_structure": "a guess, made by putting other elements into another crystal's structure, and relaxing or resizing it with learned potentials"}, "values": {"band_gap_eV": 5.31, "gap_type": "indirect", "valence_top_at": "Γ", "conduction_bottom_at": "near k = (0.19, 0, 0.04)", "least_direct_gap_eV": 5.42, "least_direct_gap_at": "near k = (0.19, 0, 0.04)", "band_gap_with_spin_orbit_eV": 5.3}, "ground_state": {"method": "r²SCAN", "program": "dft", "energy_above_hull_meV_per_atom": 17, "band_gap_eV": 4.28, "magnetic_order": "none"}, "notes_on_the_results": {"notes": ["At their nearest, the two edges' k-points lie 0.26 Å⁻¹ apart.", "The gap with spin–orbit coupling is HSE06's, less the 0.01 eV that the coupling takes from the gap in r²SCAN on this structure.", "The remaining notes are on the crystal's structure and ground state.", "The crystal's relaxation moved far from the starting structure.", "The crystal lies 17 meV per atom above another structure of this formula, a measured one (COD 9017370) in space group Pbca."]}, "run_times": {"this_property": ["HSE06 single point with band energies (20 atoms, 18 k-points, bands at 9 k-points): 20 s on 16 vCPUs (AMD EPYC).", "r²SCAN+SOC single point with band energies (20 atoms, 40 k-points, with a search for the band edges over many further k-points): 18 s on 16 vCPUs (AMD EPYC).", "Together these used 10 vCPU-minutes.", "Of these, the runs added for a study of the band edges with spin–orbit coupling (methods run: r²SCAN+SOC) used 4.8 vCPU-minutes.", "A calculation may also rest on runs that weren't added for it."]}}